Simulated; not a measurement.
{"formula": "BaPtP", "space_group": "P2_1/c", "property": "optical response and colour of a metal", "method": {"name": "r²SCAN+rVV10", "program": "dft", "known_error": "In our tests on 21 metals, its reflectance near 633 nm missed the measured one by 4 percentage points in the median, but by 19 to 28 in copper, TiN and AuAl₂, and in an earlier test by 38 in VN."}, "notes": ["The spectrum is that of independent particles, without local fields or spin–orbit coupling. The free electrons' damping isn't calculated, but taken as 0.1 eV. The transitions between bands are smeared by 0.1 eV, and their lifetimes, which would smooth peaks and dips, are left out.", "A reflectance is a flat surface's at normal incidence, and the colour is that of its mirror reflection in daylight. They and ε are means over polarisations. The film is free-standing and has that mean ε, and the sunlight is AM1.5G. The sphere is far smaller than the wavelength, and a value for a range is a mean over photon energy."], "caution": "Some of these results are doubtful; see the notes after them.", "structure": {"cell": {"a": 6.251, "b": 7.673, "c": 7.802, "beta": 127.38}, "sites": [["Ba", "4e", 0.1364, 0.0267, 0.3229], ["Pt", "4e", 0.4985, 0.6251, 0.3766], ["P", "4e", 0.4015, 0.6734, 0.6241]], "relaxed_in": "r²SCAN+rVV10", "starting_structure": "a guess, made by putting other elements into another crystal's structure, and relaxing or resizing it with learned potentials"}, "values": {"unscreened_plasma_energy_of_free_electrons_eV": null, "polarisation_of_plasmon_and_onset": "none, as they are those of the mean ε", "lowest_plasmon_eV": null, "interband_onset_eV": 0.46, "reflectance_percent": {"450 nm": 35, "550 nm": 40, "633 nm": 46, "650 nm": 46}, "permittivity_at_633_nm": {"ε1": 3.0, "ε2": 15}, "interband_ε2": {"0.5 eV": 1.3, "0.75 eV": 4.5, "1 eV": 11, "1.25 eV": 23, "1.5 eV": 21, "2 eV": 14, "3 eV": 8.8, "5 eV": 6.7}, "colour_CIELAB": {"L*": 70, "a*": 3, "b*": 7, "C*": 8}, "sunlight_absorbed_by_an_opaque_piece_percent": 57, "daylight_through_a_10_nm_film_percent": 38, "width_of_hyperbolic_range_eV": 0.0, "absorption_of_a_small_sphere_in_water_um2_per_um3": {"400 to 700 nm": 15, "700 to 1350 nm": 3.2}, "mean_interband_ε2_from_800_to_2500_nm": 13}, "ground_state": {"method": "r²SCAN+rVV10", "program": "dft", "energy_above_hull_meV_per_atom": 20, "magnetic_order": "none"}, "notes_on_the_results": {"notes": ["In this method it is a semimetal, whose few free carriers depend on how the Fermi level is smeared. Their plasma energy comes out about 0.8 eV (1.0 at 6° from c, 0.9 along b and 0.3 nearly perpendicular to the bc plane), which is too rough to count as a value, and the plasmon gets none either.", "Up to 8 eV, the mean ε₂ of the transitions between bands has a local peak of 24 at 1.4 eV. It first reaches 1 at 0.46 eV.", "At 633 nm, by axis, ε is −1.4 + 20i at 10° from c, 0.06 + 17i along b and 10 + 7.0i nearly perpendicular to the bc plane. Depending on the polarisation, the reflectance runs from 32 to 55%, a contrast of 22 points by the unrounded values.", "The absorption of a small sphere of it in water has no strong, clear peak between 0.5 and 5 eV, but rises to 54 μm² per μm³ by 5 eV. The sphere's plasmon needs ε₁ near −3.5 and a small ε₂.", "From 1.87 eV to 2.47 eV, ε₁ is negative for one polarisation and positive for another, and that is the widest of several such stretches. But to count as hyperbolic it has to be larger in size than ε₂ in both, and no such range is 0.05 eV wide. Within that stretch it comes nearest at 2.12 eV, where ε is −2.0 + 15i at 7° from c and 9.9 + 7.5i nearly perpendicular to the bc plane.", "The remaining notes are on the crystal's structure and ground state.", "The crystal lies 20 meV per atom above another structure of this formula, one from the Materials Project in space group P2_13.", "The ground state's bands, in r²SCAN+rVV10, touch or overlap only slightly, and that functional can close a real gap."]}, "run_times": {"this_property": ["r²SCAN+rVV10 single point with independent-particle optics (12 atoms, 192 k-points, 96-point k-mesh for the optics, 190 bands, k·p interpolation between the k-points): 48 s on 16 vCPUs (AMD EPYC)."]}}